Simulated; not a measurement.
{"formula": "Y2Ni15Ga2", "space_group": "R-3m", "property": "magnetocrystalline anisotropy and orbital moments", "method": {"name": "r²SCAN with spin–orbit coupling, in the projected form, by second variation, summed by tetrahedra, without the spins' canting", "program": "dft", "known_error": "On 20 ferromagnetic metals in our tests, given their measured structures and orders, it had the measured easy direction for 16 and the anisotropy constant within a factor of two for 10, but another order can reverse its sign. r²SCAN has no unique form for spins that can tilt. On 60 random magnets with small cells, in the DFT code but with smearing, older PAW data and coarser k-meshes, the spin–orbit part in its multicollinear form, which we trust less, differed from the projected form's by a median of 21%, and had the other sign for 6."}, "notes": ["The anisotropy field is 2K/M, the magnetic hardness is √(K/μ₀M²), and the bound on the energy product is for a coercivity as large as that field.", "The anisotropy is for 0 K, and includes the dipolar energy. We haven't tested the orbital moments against measurements.", "An element's sites are numbered as they come in the structure.", "The remaining notes are on the crystal's structure and ground state.", "r²SCAN can give a metal moments that are too large, or that the real one lacks, and can choose the wrong order."], "values": {"anisotropy_constant_MJ_per_m3": 0.13, "anisotropy_energy_meV_per_magnetic_atom": 0.013, "easy_axis": "c", "direction_is_clear_of_the_k_point_error": true, "anisotropy_field_T": 1.1, "magnetic_hardness_parameter": 1.35, "bound_on_the_energy_product_kJ_per_m3": 18, "spin_magnetisation_T": 0.3, "orbital_moments_μB": {"spins along c": {"Y": -0.005, "Ni1": 0.028, "Ni2": 0.035, "Ni3": 0.031}, "spins along a": {"Y": -0.005, "Ni1": 0.028, "Ni2": 0.041, "Ni3": 0.032}}}, "structure": {"cell": {"a": 8.261, "c": 12.124}, "sites": [["Y", "6c", 0, 0, 0.3493], ["Ni", "9d", 0.5, 0, 0.5], ["Ni", "18f", 0.2966, 0, 0], ["Ni", "18h", 0.1658, 0.8342, 0.1785], ["Ga", "6c", 0, 0, 0.1034]], "relaxed_in": "r²SCAN", "starting_structure": "a calculated one from the Alexandria database"}, "ground_state": {"method": "r²SCAN", "program": "dft", "energy_above_hull_meV_per_atom": 64, "magnetic_order": "ferromagnetic"}, "notes_on_the_results": {"notes": ["Spin–orbit coupling is added to the collinear state by second variation. In r²SCAN the spin moments within atomic spheres are Y −0.06, Ni1 0.44, Ni2 0.52, Ni3 0.48 μB.", "The easy axis is c. Spins at right angles to it, along a, cost 0.0132 meV per magnetic atom more, so K = 0.133 MJ/m³, to within about 0.045 from the k-points and how they are summed.", "In meV per magnetic atom, the energy along a less that along c is made of +0.0179 from spin–orbit coupling in second variation with smearing, −0.0055 from removing the smearing and +0.0009 from the dipolar fields between the atoms (without a sample's shape). Half the change in each element's spin–orbit energy is Y +0.0003, Ni +0.0169, Ga +0.0008. That splits what two elements cause together equally between them, and would add up to the first part if second order were exact.", "Orbital moments are means over a site's atoms, projected on orthogonalised (Löwdin) atomic orbitals, in second variation, and positive where parallel to the atom's spin.", "The dipolar part is summed over the spin density of the run without spin–orbit coupling. It leaves out each atom's field on itself, taking an atom to be all the points that lie nearest to it. With touching spheres as the atoms, it would be +0.0008 meV per magnetic atom, in place of +0.0009.", "In its projected form, r²SCAN sees the spin density only along the direction that is being tested, so a tilt of the spins away from that direction has no exchange field. Symmetry lets the spins cant when they lie along some of these directions. The projected form leaves out the energy of that canting, which can exceed the whole anisotropy, and reverse its sign.", "The finest k-mesh has 1,400 points. The directions' energies are summed on it by tetrahedra, which have no smearing but converge more slowly with the k-mesh. The density, the spin and orbital moments and the elements' shares have a Gaussian smearing of 0.1 eV. The PAW data and the cutoff, of 528 eV, are the defaults of the DFT code."]}, "run_times": {"this_property": ["r²SCAN single point (19 atoms, 175 k-points, spin-polarised): 29 s on 8 vCPUs (Intel Xeon).", "NumPy and SciPy, dipolar sum over the spin density: 8 s on 8 vCPUs (Intel Xeon).", "r²SCAN single point with force-theorem magnetic anisotropy, continued from the converged state (19 atoms, 175 k-points, 1,400-point k-mesh for the non-self-consistent bands, spin-polarised): 4.1 min on 8 vCPUs (Intel Xeon).", "Together these used 38 vCPU-minutes."]}}